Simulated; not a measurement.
{"formula": "ErBe3P3", "space_group": "R-3", "property": "refractive index and optical absorption", "method": {"name": "r²SCAN by independent particles, moved to HSE06's gap, without excitons, local fields, phonons or spin–orbit coupling", "program": "our DFT code", "known_error": "We have no test with 4f electrons held in the core, and in our tests on 54 other crystals with direct gaps over 1.2 eV, it missed the refractive index measured below the gap by 3% on average."}, "notes": ["The 4f electrons of Er are held in the core, so every transition from or to them is missing, and the real crystal can absorb light below these onsets.", "The onsets share the error of HSE06's gap. In our tests on six semiconductors with 4f electrons in the core, HSE06's gap was narrower than the measured one, mostly an edge of absorption, by 0.35 eV on average and by up to 0.6.", "The remaining notes are on the crystal's structure and ground state.", "Er is calculated as trivalent, with its 4f electrons held in the core, so their moment and levels are left out. Its PAW file is pslibrary's, regenerated with an added f projector that was set by agreement with VASP."], "caution": "Some of these results are doubtful; see the notes after them.", "values": {"refractive_index_at_long_wavelengths": 3.24, "electronic_permittivity": 10.5, "refractive_index_at_589_nm": 3.99, "refractive_index_at_589_nm_by_polarisation": {"across c": 3.76, "along c": 4.43}, "birefringence_at_long_wavelengths": 0.305, "birefringence_at_589_nm": 0.667, "abbe_number": null, "onset_of_direct_absorption_at_1_per_μm_eV": 1.82, "onset_above_band_gap_eV": 0.92, "onset_of_direct_absorption_at_10_per_μm_eV": 2.29, "direct_absorption_at_589_nm_per_μm": 6.3, "efficiency_of_an_ideal_solar_cell_0.5_μm_thick_by_direct_absorption_percent": 10.9}, "structure": {"cell": {"a": 6.373, "c": 19.106}, "sites": [["Er", "6c", 0, 0, 0.1663], ["Be", "18f", -0.001, 0.3305, 0.9579], ["P", "18f", 0.0009, 0.3319, 0.4084]], "relaxed_in": "r²SCAN", "starting_structure": "a guess, made by putting other elements into another crystal's structure, and relaxing or resizing it with learned potentials"}, "ground_state": {"method": "r²SCAN", "program": "our DFT code", "energy_above_hull_meV_per_atom": 0, "magnetic_order_without_4f_moments": "none"}, "notes_on_the_results": {"notes": ["Every transition is moved up by 0.35 eV, which makes the least direct gap 1.69 eV, as in HSE06. The band gap in HSE06 is 0.90 eV, and without phonons nothing is absorbed between the two.", "The transition across r²SCAN's least direct gap, at Γ, is weak: its Kane energy 2|p|²/m is 0.92 eV, as a mean over polarisations (1.4 across c and 0.00 along c). That is summed over the 2 transitions within about 0.03 eV of the lowest. The first transition at that point whose mean Kane energy is 1 eV or more lies 0.16 eV higher.", "The polarisations' onsets lie close together: their spread, from where one reaches 1 per μm to where all do, is 0.05 eV.", "Up to 9 eV, the mean ε₂, smoothed by 0.1 eV, has peaks of 11 at 2.6 eV, 13 at 4.4 eV and 14 at 6.5 eV.", "Light of 589 nm lies above the direct gap, so the index there is the real part of a complex one, which we haven't tested and which can change fast with the wavelength. The mean index rises by 0.1387 from 656 to 486 nm, for an Abbe number of 21.6, which doesn't count, since the crystal absorbs at or near those wavelengths.", "Sunlight (AM1.5G) offers 52.1 mA/cm² above the band gap of 0.90 eV, of which a film 500 nm thick on a mirror, with no reflection at its front, absorbs 20.1 by direct transitions. With only the radiative loss of a perfect absorber with that gap, a film's efficiency would be 10.9%. With so indirect a gap a real film also absorbs with a phonon's help, as silicon does, and could be far more efficient.", "The remaining notes are on the crystal's structure and ground state.", "Learned potentials relaxed some other structures of this formula and put them higher, and DFT didn't calculate them, so one may still be lower.", "At its size, the gap in r²SCAN is typically 20 to 40% too narrow, by our tests, and can be under half the real one."]}, "run_times": {"this_property": ["Our DFT code, HSE06 single point with band energies (14 atoms, 81 k-points, bands at 3 k-points): 1.9 min on 16 vCPUs (Intel Xeon).", "Our DFT code, r²SCAN single point with independent-particle optics (14 atoms, 196 k-points, 89 bands, k·p interpolation between the k-points): 1.9 min on 4 vCPUs (Intel Xeon).", "Our DFT code, r²SCAN single point with independent-particle optics (14 atoms, 196 k-points, 1 k-point for the optics, 29 empty bands): 35 s on 4 vCPUs (Intel Xeon).", "Together these used 40 vCPU-minutes."]}}